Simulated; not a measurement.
{"formula": "TlTiO(PO4)", "space_group": "Pnna", "property": "electric field gradients and quadrupole couplings", "method": {"name": "r²SCAN", "program": "dft", "known_error": "In our tests on 74 crystals, 83 quadrupole couplings of various elements lay typically 10% from the measured ones, and within 25% four times in five, though small ones can be far off."}, "notes": ["The gradients are for atoms at rest. Vzz is the tensor's principal value of largest size. A coupling is the size of eQVzz/h, for the isotope's tabulated quadrupole moment Q (Stone, IAEA, INDC(NDS)-0833, 2021). A site's number counts its element's sites in the structure's order.", "Spin–orbit coupling is left out, which can move the gradients at and beside Tl. In our tests it moved some heavy elements' by next to nothing, and Bi's in Bi₂Se₃ by over half.", "We haven't compared a gradient at Tl with measurement, so the known error doesn't cover it.", "The remaining notes are on the crystal's structure and ground state.", "The gap in r²SCAN is typically 20 to 30% too narrow, by our tests."], "caution": "Some of these results are doubtful; see the notes after them.", "structure": {"cell": {"a": 12.954, "b": 10.52, "c": 6.503}, "sites": [["Tl", "8e", 0.1449, 0.1437, 0.4535], ["Ti", "4a", 0, 0, 0], ["Ti", "4d", 0.8806, 0.25, 0.25], ["P", "4c", 0.25, 0, 0.9172], ["P", "4d", 0.4311, 0.25, 0.25], ["O", "8e", 0.0034, 0.1357, 0.7914], ["O", "8e", 0.0275, 0.6231, 0.7041], ["O", "8e", 0.1352, 0.7213, 0.0599], ["O", "8e", 0.1531, 0.0183, 0.0525], ["O", "8e", 0.2371, 0.6187, 0.7185]], "relaxed_in": "r²SCAN", "starting_structure": "a calculated one from the Materials Project"}, "values": {"sites": {"Tl": {"Vzz_1e21_V_per_m2": -16.4, "asymmetry": 0.82}, "Ti1": {"Vzz_1e21_V_per_m2": -7.37, "asymmetry": 0.49, "Vzz_axis": "towards a neighbouring O", "isotope": "49Ti", "quadrupole_coupling_size_MHz": 44.0, "highest_NQR_line_MHz": 9.21}, "Ti2": {"Vzz_1e21_V_per_m2": 6.39, "asymmetry": 0.6, "Vzz_axis": "at 87° to its shortest bond (to O)", "isotope": "49Ti", "quadrupole_coupling_size_MHz": 38.2, "highest_NQR_line_MHz": 7.87}, "P1": {"Vzz_1e21_V_per_m2": 1.09, "asymmetry": 0.74}, "P2": {"Vzz_1e21_V_per_m2": -1.56, "asymmetry": 0.14}, "O1": {"Vzz_1e21_V_per_m2": 8.62, "asymmetry": 0.29, "isotope": "17O", "quadrupole_coupling_size_MHz": 5.33, "highest_NQR_line_MHz": 1.57}, "O2": {"Vzz_1e21_V_per_m2": -0.7, "asymmetry": 0.77, "isotope": "17O", "quadrupole_coupling_size_MHz": 0.436, "highest_NQR_line_MHz": 0.12}, "O3": {"Vzz_1e21_V_per_m2": 9.34, "asymmetry": 0.29, "isotope": "17O", "quadrupole_coupling_size_MHz": 5.78, "highest_NQR_line_MHz": 1.71}, "O4": {"Vzz_1e21_V_per_m2": 9.11, "asymmetry": 0.3, "isotope": "17O", "quadrupole_coupling_size_MHz": 5.64, "highest_NQR_line_MHz": 1.66}, "O5": {"Vzz_1e21_V_per_m2": 8.79, "asymmetry": 0.23, "isotope": "17O", "quadrupole_coupling_size_MHz": 5.44, "highest_NQR_line_MHz": 1.62}}}, "ground_state": {"method": "r²SCAN", "program": "dft", "energy_above_hull_meV_per_atom": 0, "magnetic_order": "none"}, "notes_on_the_results": {"notes": ["Where the asymmetry is near 1, Vzz's sign and axis say little."]}, "run_times": {"this_property": ["r²SCAN single point with electric field gradients (64 atoms, 54 k-points): 37 s on 16 vCPUs (Intel Xeon)."]}}